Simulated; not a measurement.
{"title": "Al in place of Ga, by its depth in GaAs(111)A-2×2", "sort": "surface segregation", "process": "epitaxy on GaAs from the vapour, or its doping, pretreatment or contamination", "equation": "Al (deep) + Ga (shallow) → Al (shallow) + Ga (deep)", "surface": "GaAs(111)A-2×2: one Ga vacancy in each 2×2 unit. It is clean.", "series": [{"series": "surface segregation, as the face changes (dopant: Al; its sublattice: cation sites; crystal: GaAs; cover: none)", "what_changes": "the face", "here": "(111)A-2×2"}, {"series": "surface segregation, as the dopant changes (its sublattice: cation sites; crystal: GaAs; face: (111)A-2×2; cover: none)", "what_changes": "the dopant", "here": "Al"}, {"series": "surface segregation, as the crystal changes (dopant: Al; its sublattice: cation sites; face: (111)A-2×2; cover: none)", "what_changes": "the crystal", "here": "GaAs"}], "method": {"slab": "The slab has 10 atomic layers, and was built at the bulk's r²SCAN+rVV10 lattice constants. Its lowest two layers are held, as is the underside's ending of H on three dangling bonds in four. The top's reconstruction and cover were chosen, and weren't tested against others. The dopant was relaxed from the lattice's sites. No other form, such as an interstitial, was searched for. For this record DFT relaxed all but the 33 held atoms of the slab's 126 (AlGa₅₆As₆₀H₉), in a periodic cell of 13.83 by 13.83 Å at 60° (1.66 nm²) that is 27.5 Å high.", "dft": "Plane-wave PAW DFT in our DFT code, with a cutoff of 510 eV (around which the plane waves fade out), a 2×2 mesh of k-points shifted from Γ by 0.5 and 0.5 of a step, Gaussian smearing of 0.02 eV and a dipole correction. Structures were converged on r²SCAN+rVV10's own forces, to 0.03 eV/Å unless a doubt says otherwise, by our optimiser, in which a learned potential only chooses the next point. Each energy is then a single point with a search for lower electronic states, magnetic ones included. The values in HSE06-D3(BJ), rev-vdW-DF2, RPBE and ωB97M-V are such single points on r²SCAN+rVV10's structures, and not those methods' own minima or saddles. RPBE has no dispersion term, so can put a state that dispersion binds, as it does a large adsorbed molecule, far too high.", "search": "Each slab was relaxed by DFT from the built lattice, with no search for rebuilt forms, so a lower form may exist."}, "known_errors": ["This sort of step missed our check against measurements. Against 6 measured segregation enthalpies on Si(001) and Ge(001), r²SCAN+rVV10 was off by 0.29 eV on average (53% of their mean size), and too low in 4. On the same structures the error was 0.30 eV (53%) in HSE06-D3(BJ), 0.26 eV (47%) in rev-vdW-DF2, 0.28 eV (51%) in RPBE. Of 9 differences over 0.3 eV between those cases, r²SCAN+rVV10 had the right sign in 8, and was off by 0.39 eV (72%) on average. The references are all one laboratory's, from growth that may not have reached equilibrium, and no compound was checked.", "On our structures, mostly of non-metals, VASP's single points repeated 133 of r²SCAN+rVV10's barriers to 0.008 eV on average (1% of their mean size), and 159 reaction energies to 0.012 eV (1%). A finer k-mesh moved such values by under 0.01 eV on average (under 1%), and by 0.17 eV at most.", "Segregation energies can depend more on the k-mesh than that average, where the dopant gives a carrier. A dopant can also give its carrier to the surface's own states, and its energy then needn't have levelled off by the deep reference's layer.", "Energies are electronic ones, extrapolated to no smearing, with no zero-point, thermal or entropy terms and no spin–orbit coupling. They hold for this slab and coverage, and the slab's size wasn't varied for this case."], "values": [{"quantity": "segregation energy to the top atomic layer", "definition": "The neutral slab's energy with the Al atom there, less that with it in the fifth atomic layer, so it's negative where the shallower site is favoured. There is one Al atom to 166 Å² of the face, so neither state is the dilute bulk's. Where a layer has several such sites, the lowest counts.", "eV": {"r²SCAN+rVV10": 0.25, "HSE06-D3(BJ)": 0.25, "rev-vdW-DF2": 0.28, "RPBE": 0.3, "ωB97M-V": 0.25}, "agreement": "The slab's 4 methods with dispersion agree on the sign, and span 0.03 eV, or 12% of r²SCAN+rVV10's value. RPBE, without dispersion, has the same sign as r²SCAN+rVV10."}, {"quantity": "segregation energy to the third atomic layer", "definition": "As for the value before, at this site.", "eV": {"r²SCAN+rVV10": -0.01, "HSE06-D3(BJ)": -0.02, "rev-vdW-DF2": 0.0, "RPBE": -0.01, "ωB97M-V": -0.02}, "agreement": "The slab's 4 methods with dispersion span 0.02 eV."}], "states": {"about": "All of these are r²SCAN+rVV10's, unless a key names another method. An atom's number is its place in the cell, and a bonded neighbour is any atom within about 1.3 times the sum of the covalent radii, which at a saddle can be a mere contact. A slab's gap and edges are those of the whole thin slab at its k-points, surface states and underside included, so they aren't the material's own. Those points omit Γ, so they can overstate even the slab's gap, and serve only to compare states. The dipole is the whole cell's, and is positive where its positive end is on top.", "each": [{"state": "Al in the top atomic layer", "formula": "AlGa₅₆As₆₀H₉", "forms_relaxed_by_dft": 1, "bonded_neighbours_Å": {"Al4": "As13 2.40, As17 2.40, As14 2.47"}, "bader_charges_e": {"Al4": 1.92}, "gap_eV": {"r²SCAN+rVV10": 1.35, "HSE06-D3(BJ)": 1.71}, "band_edges_from_the_vacuum_eV": {"r²SCAN+rVV10": {"highest_filled": -4.55, "lowest_empty": -3.2}, "HSE06-D3(BJ)": {"highest_filled": -4.67, "lowest_empty": -2.96}}, "dipole_e_Å": 0.05, "positions_Å": "Al4 9.38 3.99 20.69; As13 10.24 1.76 20.66; As14 6.91 4.00 20.61; As17 10.24 6.23 20.65"}, {"state": "Al in the third atomic layer", "formula": "AlGa₅₆As₆₀H₉", "forms_relaxed_by_dft": 2, "bonded_neighbours_Å": {"Al25": "As35 2.46, As37 2.46, As39 2.47, As13 2.49"}, "bader_charges_e": {"Al25": 2.07}, "gap_eV": {"r²SCAN+rVV10": 1.35, "HSE06-D3(BJ)": 1.71}, "band_edges_from_the_vacuum_eV": {"r²SCAN+rVV10": {"highest_filled": -4.56, "lowest_empty": -3.21}, "HSE06-D3(BJ)": {"highest_filled": -4.68, "lowest_empty": -2.97}}, "dipole_e_Å": 0.04, "positions_Å": "As13 10.24 1.76 20.66; Al25 10.37 1.98 18.18; As35 11.53 0.00 17.31; As37 8.07 2.00 17.31; As39 11.53 3.99 17.32"}, {"state": "Al in the fifth atomic layer", "formula": "AlGa₅₆As₆₀H₉", "forms_relaxed_by_dft": 2, "bonded_neighbours_Å": {"Al49": "As59 2.44, As37 2.44, As60 2.45, As63 2.45"}, "bader_charges_e": {"Al49": 2.11}, "gap_eV": {"r²SCAN+rVV10": 1.35, "HSE06-D3(BJ)": 1.72}, "band_edges_from_the_vacuum_eV": {"r²SCAN+rVV10": {"highest_filled": -4.55, "lowest_empty": -3.21}, "HSE06-D3(BJ)": {"highest_filled": -4.68, "lowest_empty": -2.97}}, "dipole_e_Å": 0.04, "positions_Å": "As37 8.07 2.00 17.31; Al49 8.06 2.01 14.87; As59 9.22 0.00 14.12; As60 5.76 2.00 14.03; As63 9.22 4.00 14.03"}]}, "run_times": ["r²SCAN+rVV10 relaxation in our DFT code, with the learned potential PET-MAD choosing the steps, 5 runs (126 atoms): 358 to 979 s each on 16 vCPUs (AMD EPYC, Intel Xeon).", "r²SCAN+rVV10 single point in our DFT code, with a search for lower electronic states, 5 runs (126 atoms): 448 to 1,093 s each on 16 vCPUs (AMD EPYC, Intel Xeon, Intel Xeon 6975P-C).", "rev-vdW-DF2 single point in our DFT code, with a search for lower electronic states, 3 runs (126 atoms): 236 to 310 s each on 16 vCPUs (AMD EPYC).", "RPBE single point in our DFT code, with a search for lower electronic states, 3 runs (126 atoms): 194 to 638 s each on 16 vCPUs (AMD EPYC, Intel Xeon).", "HSE06-D3(BJ) single point in our DFT code, with a search for lower electronic states, 3 runs (126 atoms): 41 to 47 s each on one H100.", "ωB97M-V single point in our DFT code, with a search for lower electronic states, 3 runs (126 atoms): 125 to 133 s each on one H100."]}